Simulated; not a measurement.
{"series": "Capture at the (0/-1) level of defects on a site of Zn in zinc-blende ZnTe", "what_changes": "the atom that is put in", "about": "These values are gathered from the members' own records, and the series may have further members that aren't given here. A pair of members is compared in the methods that have both. The methods disagree on it if two put it in opposite orders, each by more than any stated margin, and it's otherwise too close to tell if one is within that margin. Signs are counted likewise. A percentage is null where the mean size is within the margin. Agreement between methods doesn't show that they're right.", "quantities": [{"quantity": "the level above the valence band, in eV", "methods_and_checks": ["DFT, in supercells of 120 to 224 sites, with the screened hybrid HSE06, r²SCAN with 1/ε∞ of exact exchange (DD-r²SCAN), the middle-range hybrid HISS and plain r²SCAN. Each has its own band edges and its own curves, along the line between the two charges' minima. A small v is a vacancy. HSE06's levels passed their lab check, missing 55 measured ones, mostly in Si, Ge and GaN, by 0.13 eV on average (10% of the gap), while HISS's and r²SCAN's failed it. HSE06's differences within a host missed by 0.14 eV, nearly their own mean size, its only three in oxides were about 0.4 eV too shallow, and no gate oxide or silicon nitride was checked."], "members": [{"member": "v_Zn", "note": "Its own record has further notes. It's outside the gap in r²SCAN.", "HSE06": 0.29, "DD-r²SCAN": 0.24, "HISS": 0.46, "r²SCAN": -0.24}, {"member": "Cr_Zn", "note": "Its own record has further notes.", "HSE06": 1.28, "DD-r²SCAN": 1.34, "HISS": 1.48, "r²SCAN": 0.99}, {"member": "Fe_Zn", "DD-r²SCAN": 1.85, "HISS": 2.04, "r²SCAN": 1.3}, {"member": "Co_Zn", "HSE06": 1.6, "DD-r²SCAN": 1.63, "HISS": 1.73, "r²SCAN": 1.18}, {"member": "Ni_Zn", "HSE06": 1.01, "HISS": 1.06, "r²SCAN": 0.89}, {"member": "Cu_Zn", "DD-r²SCAN": 0.35}, {"member": "Sb_Zn", "note": "Its own record has further notes.", "HSE06": 1.64, "DD-r²SCAN": 1.74, "r²SCAN": 1.36}, {"member": "Bi_Zn", "note": "Its own record has further notes.", "HSE06": 1.78, "DD-r²SCAN": 1.89, "HISS": 1.97, "r²SCAN": 1.5}]}, {"quantity": "the mean of the two charges' relaxation energies, in eV", "methods_and_checks": ["DFT, in supercells of 120 to 224 sites, with the screened hybrid HSE06, r²SCAN with 1/ε∞ of exact exchange (DD-r²SCAN), the middle-range hybrid HISS and plain r²SCAN. Each has its own band edges and its own curves, along the line between the two charges' minima. A small v is a vacancy. These missed their lab check: 20 in HSE06, mostly in GaN, were too large by 0.17 eV on average (53% of their mean), as an offset and not a factor, though changes within a host were good to 28%."], "members": [{"member": "v_Zn", "note": "Its own record has further notes. HSE06's, DD-r²SCAN's, HISS's and r²SCAN's rest on an extended curve."}, {"member": "Cr_Zn", "note": "Its own record has further notes.", "r²SCAN": 0.14}, {"member": "Fe_Zn", "HSE06": 0.14, "DD-r²SCAN": 0.14, "HISS": 0.14}, {"member": "Co_Zn"}, {"member": "Ni_Zn", "DD-r²SCAN": 0.17, "r²SCAN": 0.14}, {"member": "Cu_Zn", "note": "HSE06's and HISS's rest on an extended curve.", "HSE06": 0.08, "DD-r²SCAN": 0.09, "HISS": 0.1, "r²SCAN": 0.06}, {"member": "Sb_Zn", "note": "Its own record has further notes.", "HSE06": 0.59, "DD-r²SCAN": 0.62, "HISS": 0.64, "r²SCAN": 0.59}, {"member": "Bi_Zn", "note": "Its own record has further notes.", "HSE06": 0.63, "DD-r²SCAN": 0.67, "HISS": 0.68, "r²SCAN": 0.63}]}, {"quantity": "the classical barrier to capturing an electron, in eV, where the level is in the gap and the curves give one under 2.5", "methods_and_checks": ["DFT, in supercells of 120 to 224 sites, with the screened hybrid HSE06, r²SCAN with 1/ε∞ of exact exchange (DD-r²SCAN), the middle-range hybrid HISS and plain r²SCAN. Each has its own band edges and its own curves, along the line between the two charges' minima. A small v is a vacancy. These missed their lab check: half of 16 in HSE06 were 0.12 to 2.3 eV where the measured activation energy is under 0.09, so a high one doesn't show that the real capture is slow."], "members": [{"member": "v_Zn", "note": "Its own record has further notes.", "HSE06": 0.09}, {"member": "Cr_Zn", "note": "Its own record has further notes."}, {"member": "Fe_Zn"}, {"member": "Co_Zn", "note": "HSE06's, DD-r²SCAN's, HISS's and r²SCAN's rest on an extended curve."}, {"member": "Ni_Zn", "note": "HSE06's is over 2.5."}, {"member": "Cu_Zn", "note": "HSE06's is over 2.5."}, {"member": "Sb_Zn", "note": "Its own record has further notes.", "r²SCAN": 0.02}, {"member": "Bi_Zn", "note": "Its own record has further notes.", "HSE06": 0.0, "DD-r²SCAN": 0.07}]}, {"quantity": "the classical barrier to capturing a hole, in eV, where the level is in the gap and the curves give one under 2.5", "methods_and_checks": ["DFT, in supercells of 120 to 224 sites, with the screened hybrid HSE06, r²SCAN with 1/ε∞ of exact exchange (DD-r²SCAN), the middle-range hybrid HISS and plain r²SCAN. Each has its own band edges and its own curves, along the line between the two charges' minima. A small v is a vacancy. These missed their lab check: half of 16 in HSE06 were 0.12 to 2.3 eV where the measured activation energy is under 0.09, so a high one doesn't show that the real capture is slow."], "members": [{"member": "v_Zn", "note": "Its own record has further notes. HSE06's is 0.2 to 0.4, by where the extension begins. DD-r²SCAN's and HISS's rest on an extended curve."}, {"member": "Cr_Zn", "note": "Its own record has further notes. HSE06's and r²SCAN's rest on an extended curve."}, {"member": "Fe_Zn", "note": "HSE06's is over 2.5."}, {"member": "Co_Zn", "note": "HSE06's is over 2.5."}, {"member": "Ni_Zn", "note": "HSE06's, DD-r²SCAN's, HISS's and r²SCAN's rest on an extended curve."}, {"member": "Cu_Zn", "note": "HSE06's, DD-r²SCAN's, HISS's and r²SCAN's rest on an extended curve.", "HSE06": 0.06, "HISS": 0.04, "r²SCAN": 0.09}, {"member": "Sb_Zn", "note": "Its own record has further notes. HSE06's is not found, as too few points count."}, {"member": "Bi_Zn", "note": "Its own record has further notes. HSE06's is 1.2 to 2.0, by where the extension begins. In HSE06 the range of the hole's barrier includes an extension from a point at which two orbitals seem to mix, which tends to be too high."}]}]}